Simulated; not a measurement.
{"formula": "ScCuBi2", "space_group": "P4/nmm", "property": "relaxed structure and formation energy", "method": {"name": "r²SCAN", "program": "dft", "known_error": "On compounds other than oxides and halides in our tests, it missed measured formation enthalpies by 0.06 eV per atom and volumes by 1.6% on average. Its competing phases and elements may have used any of our builds. Put on one zero, their energies agreed within 0.13 meV per atom in nine of ten, but about one magnetic run in fifty ended in another state."}, "notes": ["A learned potential took the relaxation's first steps, and DFT finished it. No distortion of lower symmetry was looked for, except any that an order of spins or orbitals brings, so the crystal may be unstable against one.", "The hull is built from a list of measured and predicted phases of these elements, in the same method. Most of those were relaxed by a learned potential and then loosely by DFT, which in a few left the potential's cell as it was.", "In our tests the cohesive energies of 22 transition metals missed by 0.4 eV per atom on average, and a compound carries its elements' errors in proportion.", "Without spin–orbit coupling, which lowers free atoms of Tl, Pb, Bi and Po, the cohesive energy is too high.", "The states at the Fermi level are averaged over about 0.1 eV.", "A label such as Bi1 counts that element's sites, in the structure's order.", "The formation energy is relative to hcp Sc (ferromagnetic in r²SCAN, unlike the real metal; the moments lower that metal by about 40 meV per Sc atom), fcc Cu and rhombohedral Bi.", "Our list of phases has no other structure of this formula, so none was compared."], "structure": {"origin_choice": 2, "cell": {"a": 4.423, "c": 9.38}, "sites": [["Sc", "2c", 0.25, 0.25, 0.2384], ["Cu", "2a", 0.75, 0.25, 0], ["Bi", "2b", 0.75, 0.25, 0.5], ["Bi", "2c", 0.25, 0.25, 0.8292]], "relaxed_in": "r²SCAN", "before_relaxation": {"source": "a calculated one from the Alexandria database", "space_group": "P4/nmm", "origin_choice": 2, "cell": {"a": 4.5, "c": 9.229}, "sites": [["Sc", "2c", 0.25, 0.25, 0.2321], ["Cu", "2a", 0.75, 0.25, 0], ["Bi", "2b", 0.75, 0.25, 0.5], ["Bi", "2c", 0.25, 0.25, 0.8232]]}}, "values": {"formation_energy_eV_per_atom": -0.263, "energy_above_hull_meV_per_atom": 162, "cohesive_energy_eV_per_atom": 3.39, "band_gap_eV": 0.0, "states_at_fermi_level_per_eV_per_atom": 0.32, "unenhanced_sommerfeld_coefficient_mJ_per_K2_per_mol_of_atoms": 0.76, "density_g_per_cm3": 9.53, "volume_Å3_per_atom": 22.94, "magnetic_order": "none", "formation_energy_with_spin_orbit_eV_per_atom": -0.227, "band_gap_with_spin_orbit_eV": 0.0, "states_at_fermi_level_with_spin_orbit_per_eV_per_atom": 0.32, "dimensions_of_bonding": 3, "is_polar": false, "nearest_neighbours_Å": {"Cu–Bi": 2.73, "Bi–Bi": 3.13, "Sc–Cu": 3.14}, "neighbours": {"Sc": "4 Cu at 3.14 Å and 8 Bi (4 at 3.19 and 4 at 3.30 Å) [distorted cuboctahedron]", "Cu": "4 Bi at 2.73 Å, 4 Cu at 3.13 Å and 4 Sc at 3.14 Å [distorted cuboctahedron]", "Bi1": "4 Bi at 3.13 Å and 4 Sc at 3.30 Å", "Bi2": "4 Cu at 2.73 Å and 4 Sc at 3.19 Å"}, "lowest_mixture_of_other_formulas": [{"formula": "ScBi", "space_group": "P6_3/mmc", "share_of_atoms": 0.5, "formation_energy_eV_per_atom": -0.85, "structure_is_from": "our own calculations"}, {"formula": "Bi", "share_of_atoms": 0.25}, {"formula": "Cu", "share_of_atoms": 0.25}], "energy_above_that_mixture_meV_per_atom": 162}, "notes_on_the_results": {"notes": ["The values with spin–orbit coupling rest on a further run, with no atom moved. All the others leave it out. In our tests on four compounds of Pb, formation energies lay 0.12 eV per atom below measured enthalpies on average without the coupling, and 0.03 below with it. The coupling's change in the states at the Fermi level is only rough, above all near a band's edge, since its tetrahedra aren't corrected for the bands' curvature.", "No lower state came from starting with parallel spins."]}, "run_times": {"relaxation_and_ground_state": ["The learned potential PET-MAD, first guess at the structure, which DFT may not use (8 atoms): 10 s on 4 vCPUs (Intel Xeon).", "r²SCAN single point, 5 runs (8 atoms): from 8 s (192 k-points, light settings) to 17 s (75 k-points, spin-polarised) on 4 vCPUs (Intel Xeon), summing to 67 s.", "r²SCAN relaxation (8 atoms, 196 k-points, 6 steps): 20 s on 4 vCPUs (Intel Xeon).", "r²SCAN single point with band energies (8 atoms, 294 k-points, bands at 126 k-points): 18 s on 4 vCPUs (Intel Xeon).", "r²SCAN single point with density of states (8 atoms, 147 k-points, 1,176-point k-mesh for the density of states): 16 s on 4 vCPUs (Intel Xeon).", "r²SCAN+SOC single point with density of states (8 atoms, 147 k-points, 1,176-point k-mesh for the density of states): 13 s on 16 vCPUs (AMD EPYC).", "Together these used 12 vCPU-minutes."]}}